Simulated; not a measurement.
{"formula": "NaSn2Sb2", "space_group": "R-3m", "property": "electric field gradients and quadrupole couplings", "method": {"name": "r²SCAN+rVV10", "program": "dft", "known_error": "In our tests on 74 crystals, 83 quadrupole couplings of various elements lay typically 10% from the measured ones, and within 25% four times in five, though small ones can be far off."}, "notes": ["The gradients are for atoms at rest. Vzz is the tensor's principal value of largest size. A coupling is the size of eQVzz/h, for the isotope's tabulated quadrupole moment Q (Stone, IAEA, INDC(NDS)-0833, 2021).", "Spin–orbit coupling is left out, which can move the gradients at and beside Sn and Sb. In our tests it moved some heavy elements' by next to nothing, and Bi's in Bi₂Se₃ by over half."], "caution": "Some of these results are doubtful; see the notes after them.", "structure": {"cell": {"a": 4.28, "c": 28.565}, "sites": [["Na", "3a", 0, 0, 0], ["Sn", "6c", 0, 0, 0.2067], ["Sb", "6c", 0, 0, 0.4081]], "relaxed_in": "r²SCAN+rVV10", "starting_structure": "a calculated one, made by putting other elements into a structure from the Materials Project or the Crystallography Open Database and relaxing it with the learned potential PET-OMat"}, "values": {"sites": {"Na": {"Vzz_1e21_V_per_m2": -0.02}, "Sn": {"Vzz_1e21_V_per_m2": -1.09, "asymmetry": 0.0}, "Sb": {"Vzz_1e21_V_per_m2": -6.65, "asymmetry": 0.0, "Vzz_axis": "along c", "isotope": "121Sb", "quadrupole_coupling_size_MHz": 87.3, "highest_NQR_line_MHz": 26.2}}}, "ground_state": {"method": "r²SCAN+rVV10", "program": "dft", "energy_above_hull_meV_per_atom": 6, "magnetic_order": "none"}, "notes_on_the_results": {"notes": ["By Löwdin's projections, Sb's p orbital along the axis of Vzz holds 1.32 electrons, and the two across it 1.16 each on average. These counts move charge from anions to cations, so they compare only between sites with like neighbours, and to about 0.03 electron. In our tests an imbalance of under 0.2 electron followed the gradient poorly.", "At Na and Sn, a coarser mesh of k-points may change the gradient by up to a quarter, or by 0.04 × 10²¹ V/m² where it is small.", "At Na the asymmetry comes out as 0.00, and 23Na's coupling and highest NQR line as 0.048 and 0.024 MHz. Only Vzz is given as a value, and it shows only that the gradient is near zero, since in a metal so small a one may be mostly the k-mesh's noise.", "The remaining notes are on the crystal's structure and ground state.", "The crystal lies 6 meV per atom above another structure of this formula, one from our own calculations in space group R-3m too but with its atoms arranged differently."]}, "run_times": {"this_property": ["r²SCAN+rVV10 single point with electric field gradients (5 atoms, 3,200 k-points): 8 s on 16 vCPUs (AMD EPYC).", "r²SCAN+rVV10 single point with electric field gradients (5 atoms, 1,350 k-points): 10 s on 4 vCPUs (AMD EPYC).", "r²SCAN+rVV10 single point (5 atoms, 722 k-points): 9 s on 4 vCPUs (AMD EPYC).", "Together these used 3.4 vCPU-minutes."]}}